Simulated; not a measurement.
{"formula": "ScPO4", "space_group": "I4_1/amd", "property": "the optical frequencies, with the atoms that move in each", "method": {"name": "lattice dynamics at Γ, starting from the crystal as relaxed in PBEsol", "program": "our DFT code", "run_in": "PBEsol", "as_run": ["Our DFT code calculated the vibrations at Γ by perturbation theory in PBEsol, for the relaxed crystal."], "in_general": "The harmonic frequencies at the zone centre of the primitive cell are calculated in the ground state's own method and magnetic order, for a metal or an insulator. They leave out the longitudinal shift, anharmonicity and the rest of the zone, so they can't show that a crystal is stable. Against 15 or more crystals' measurements, r²SCAN's and HSE06's highest frequency was typically 2 or 3% off, more if soft. Our DFT code gives the force constants, or VASP the forces on displaced atoms, from which our own scripts take them. The scripts impose the crystal's symmetry and the acoustic sum rule, and find the modes."}, "notes": ["Our DFT code calculated the vibrations at Γ by perturbation theory in PBEsol, for the relaxed crystal."], "structure": {"origin_choice": 2, "cell": {"a": 6.586, "c": 5.777}, "sites": [["Sc", "4a", 0, 0.75, 0.125], ["P", "4b", 0, 0.25, 0.375], ["O", "16h", 0, 0.0692, 0.2046]], "relaxed_in": "PBEsol", "starting_structure": "a measured one from the Crystallography Open Database"}, "values": {"lowest_optical_vibration_at_Γ_in_cm⁻¹": 117, "highest_vibration_at_Γ_without_the_longitudinal_shift_in_cm⁻¹": 1060}, "notes_on_the_results": {"notes": ["Optical vibrations at Γ in cm⁻¹, each with the element that has the largest share of its kinetic energy: 117 (100% O), 178 (×2, 87% O), 226 (×2, 50% Sc), 239 (85% Sc), 248 (100% O), 269 (×2, 63% Sc), 302 (100% O), 319 (×2, 46% O), 324 (59% Sc), 340 (63% O), 344 (×2, 95% O), 408 (100% O), 455 (100% O), 477 (×2, 69% O), 543 (100% O), 561 (×2, 75% O), 619 (58% O), 637 (69% O), 965 (×2, 59% O), 972 (100% O), 993 (100% O), 1010 (×2, 61% O), 1051 (56% O), 1060 (62% O). In a polar crystal these are the transverse frequencies.", "Each element's frequency in cm⁻¹, if one of its atoms moved in every primitive cell, all in step, with the other atoms held, as a root mean square over sites and directions: Sc 276, P 714 and O 587. The root mean square of all the frequencies at Γ, with the three acoustic ones as zero, is 573 cm⁻¹."]}, "run_times": {"this_calculation": ["Our DFT code, PBEsol DFPT Γ-point phonons with their ground state (12 atoms, 72 k-points): 12 s on 4 vCPUs (AMD EPYC)."]}}